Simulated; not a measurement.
{"formula": "CsYTe3O8", "space_group": "R-3", "property": "effective masses", "method": {"name": "r²SCAN without spin–orbit coupling or phonons, as the bare bands' conductivity masses, averaged over each edge's carriers at 300 K", "program": "The DFT code and BoltzTraP2 26.3.1"}, "notes": ["A carrier's mass is the harmonic mean over directions.", "The distance to the next band is the least at one k-point, among the states within 0.1 eV of the edge.", "Spin–orbit coupling on its heavy atoms can change the masses markedly.", "Coordinates of k are in the reciprocal axes of the conventional cell.", "The remaining notes are on the crystal's structure and ground state.", "The gap in r²SCAN is typically 20 to 30% too narrow, by our tests."], "caution": "Some of these results are doubtful; see the notes after them.", "values": {"electron_mass_mₑ": 3.8, "electron_masses_by_direction_mₑ": {"in the ab plane": 3.1, "along c": 6.2}, "electron_density_of_states_mass_mₑ": 7.7, "effective_density_of_conduction_states_at_300_K_per_cm3": 5.4e+20, "conduction_bottom_at": "near k = (0.65, −0.29, 0.49)", "distance_to_the_next_conduction_band_eV": 0.0, "hole_mass_mₑ": 4.0, "hole_masses_by_direction_mₑ": {"in the ab plane": 3.4, "along c": 6.1}, "hole_density_of_states_mass_mₑ": 9.6, "effective_density_of_valence_states_at_300_K_per_cm3": 7.5e+20, "valence_top_at": "near k = (0, 0.39, 0.55)", "distance_to_the_next_valence_band_eV": 0.02}, "structure": {"cell": {"a": 7.341, "c": 29.149}, "sites": [["Cs", "6c", 0, 0, 0.1422], ["Y", "3a", 0, 0, 0], ["Y", "3b", 0, 0, 0.5], ["Te", "18f", 0.0011, 0.4972, 0.9402], ["O", "6c", 0, 0, 0.261], ["O", "6c", 0, 0, 0.383], ["O", "18f", 0.0062, 0.2486, 0.9515], ["O", "18f", 0.0413, 0.5244, 0.1227]], "relaxed_in": "r²SCAN", "starting_structure": "a measured one from the Crystallography Open Database"}, "ground_state": {"method": "r²SCAN", "program": "dft", "energy_above_hull_meV_per_atom": 0, "magnetic_order": "none"}, "notes_on_the_results": {"notes": ["With spin–orbit coupling the conduction bottom is at Γ, so the electrons' masses may differ from these."], "on_the_method": {"known_error": "We have no test on bands as narrow as its electrons' and holes', whose masses depend strongly on the functional, and whose real carriers often hop as small polarons."}}, "run_times": {"this_property": ["r²SCAN single point with band energies, 6 runs (26 atoms, 25 k-points): from 15 s (bands at 35 k-points) to 64 s (bands at 320 k-points) on 16 vCPUs (AMD EPYC), summing to 4.1 min.", "r²SCAN single point with band energies (26 atoms, 25 k-points, bands at 2 k-points): 14 s on 4 vCPUs (AMD EPYC).", "BoltzTraP2, band interpolation and Boltzmann transport (26 atoms, 7 bands, 632 irreducible k-points): 19 s on 4 vCPUs (Intel Xeon).", "Together these used 68 vCPU-minutes."]}}